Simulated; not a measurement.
{"formula": "MgRhAl11", "space_group": "C2/m", "property": "Bader charges", "method": {"name": "r²SCAN, with Bader's analysis of the density", "program": "our DFT code", "known_error": "In our tests on over 100 crystals, our DFT code's and VASP's mean charges of an element differed by 0.01 e in the median, and by about 0.3 e at most, in perchlorates, where our DFT code's match a calculation with all the electrons."}, "notes": ["Sites are numbered by element in the order of the structure's list, and are given only where an element's atoms differ by 0.05 e or more.", "A Bader charge is not an oxidation state: in a salt it's usually smaller, and in an alloy it also counts how the atoms share the space.", "Our own script averages the atoms' charges, and gives any maximum of the density on a bond between two like atoms of a non-metal or metalloid to those atoms.", "Electrons between the atoms, as in an electride, count as an atom's unless the density has a maximum there."], "structure": {"cell": {"a": 5.181, "b": 12.838, "c": 6.872, "beta": 110.13}, "sites": [["Mg", "2a", 0, 0, 0], ["Rh", "2d", 0, 0.5, 0.5], ["Al", "2c", 0, 0, 0.5], ["Al", "4e", 0.25, 0.25, 0], ["Al", "8j", 0.103, 0.3939, 0.2173], ["Al", "8j", 0.1758, 0.1731, 0.3557]], "relaxed_in": "r²SCAN", "starting_structure": "a calculated one from the Alexandria database"}, "values": {"mean_charges_e": {"Mg": 1.55, "Rh": -4.01, "Al": 0.22}, "charges_of_unlike_sites_e": {"Al1": 0.63, "Al2": -0.2, "Al3": 0.23, "Al4": 0.33}, "mean_basin_volumes_Å3": {"Mg": 7.4, "Rh": 33.4, "Al": 15.8}}, "ground_state": {"method": "r²SCAN", "program": "our DFT code", "energy_above_hull_meV_per_atom": 89, "magnetic_order": "none"}, "run_times": {"this_property": ["Our DFT code, r²SCAN single point with Bader charges (13 atoms, 450 k-points): 30 s on 16 vCPUs (Intel Xeon)."]}}